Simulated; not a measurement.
{"formula": "KDy(SeO4)2", "space_group": "P-3", "property": "band gap", "method": {"name": "HSE06, without phonons or spin–orbit coupling", "program": "our DFT code"}, "notes": ["HSE06's band edges were sought on its k-mesh, at points where the ground state's bands lie at or near their edges, and where its own levels pointed to a narrower gap. So a place that symmetry doesn't fix is usually taken from those bands, and is only rough.", "Real 4f levels can lie within the gap, and absorb light below it.", "Coordinates of k are in the reciprocal axes of the conventional cell.", "The remaining notes are on the crystal's structure and ground state.", "Dy is calculated as trivalent, with its 4f electrons held in the core, so their moment and levels are left out. Its PAW file is pslibrary's, regenerated with an added f projector that was set by agreement with VASP."], "structure": {"cell": {"a": 5.455, "c": 7.847}, "sites": [["K", "1a", 0, 0, 0], ["Dy", "1b", 0, 0, 0.5], ["Se", "2d", "1/3", "2/3", 0.246], ["O", "2d", "1/3", "2/3", 0.0407], ["O", "6g", 0.0933, 0.3548, 0.3211]], "relaxed_in": "r²SCAN", "starting_structure": "a calculated one from the Alexandria database"}, "values": {"band_gap_eV": 6.05, "gap_type": "indirect", "valence_top_at": "near k = (0.33, 0.33, 0.08)", "conduction_bottom_at": "Γ", "least_direct_gap_eV": 6.09, "least_direct_gap_at": "Γ"}, "ground_state": {"method": "r²SCAN", "program": "our DFT code", "energy_above_hull_meV_per_atom": 34, "band_gap_eV": 4.78, "magnetic_order_without_4f_moments": "none"}, "notes_on_the_results": {"notes": ["The remaining notes are on the crystal's structure and ground state.", "The crystal lies 34 meV per atom above another structure of this formula, in space group Pna2_1."], "on_the_method": {"known_error": "In our tests on 19 crystals other than halides to which it gave over 6 eV, HSE06 missed the measured gap, mostly an edge of absorption, by 0.65 eV on average, and was usually too narrow."}}, "run_times": {"this_property": ["Our DFT code, HSE06 single point with band energies (12 atoms, 24 k-points, bands at 1 k-point): 19 s on 16 vCPUs (AMD EPYC)."]}}